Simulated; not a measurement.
{"series": "on β-Si₃N₄(0001) with 6.0 NH₂ and 6.0 NH per nm²: NH₃ replaces one Cl of grafted HfCl₄ after another", "what_changes": "the number of ligands already replaced", "about": "These values are gathered from the members' own records, and the series may have further members that aren't given here. A pair of members is compared in the methods that have both. The methods disagree on it if two put it in opposite orders, each by more than any stated margin, and it's otherwise too close to tell if one is within that margin. Signs are counted likewise. A percentage is null where the mean size is within the margin. Agreement between methods doesn't show that they're right.", "quantities": [{"quantity": "the barrier from the lowest earlier minimum on the surface to the saddle, in eV", "methods_and_checks": ["Plane-wave PAW DFT on slabs in the DFT code, with no zero-point terms. A learned potential proposed the structures, r²SCAN+rVV10 converged them, and any other method is a single point on those. This sort of step missed our check against measurements. Against 4 measured apparent activation energies, of silanes with silica's OH and of water with Al–CH₃, with zero-point terms added, r²SCAN+rVV10 was off by 0.27 eV on average (31% of their mean size), and too low in 2. On the same structures the error was 0.26 eV (30%) in HSE06-D3(BJ), 0.28 eV (33%) in rev-vdW-DF2, 0.48 eV (56%) in RPBE. Of 5 differences over 0.3 eV between those cases, r²SCAN+rVV10 had the right sign in 3, and was off by 0.45 eV (55%) on average. One reference was measured in supercritical CO₂, and one is our slope through two measured rates. No barrier of a metal precursor, or on a nitride, was checked. As a rough test of energies, one molecule's ligand exchanges in r²SCAN+rVV10 released this share of a whole cycle's measured heat, which includes the film's condensation: 72% for Al₂O₃. RPBE has no dispersion term, so can put a state that dispersion binds, as it does a large adsorbed molecule, far too high. The methods' agreement is therefore also counted without it."], "members": [{"member": "0", "r²SCAN+rVV10": 1.36, "HSE06-D3(BJ)": 1.45, "rev-vdW-DF2": 1.38, "RPBE": 1.47, "ωB97M-V": 1.34}, {"member": "1", "note": "Its own record lists a doubt. Its barrier is out of a deeper well, in which a bond has already changed.", "r²SCAN+rVV10": 1.16, "HSE06-D3(BJ)": 1.22, "rev-vdW-DF2": 1.13, "RPBE": 1.1, "ωB97M-V": 1.25}, {"member": "2", "r²SCAN+rVV10": 0.84, "HSE06-D3(BJ)": 0.9, "rev-vdW-DF2": 0.85, "RPBE": 1.04, "ωB97M-V": 0.82}], "agreement": {"margin": 0.03, "all methods but RPBE": {"on_each_member's_sign": {"agree": 3, "disagree": 0}, "on_each_pair's_order": {"agree": 3, "disagree": 0}}, "all methods": {"on_each_member's_sign": {"agree": 3, "disagree": 0}, "on_each_pair's_order": {"agree": 3, "disagree": 0}}, "HSE06-D3(BJ) against r²SCAN+rVV10": {"on_each_member's_sign": {"agree": 3, "disagree": 0}, "on_each_pair's_order": {"agree": 3, "disagree": 0}, "mean_difference": 0.07, "mean_absolute_difference_as_percent_of_the_mean_size": 6.2, "mean_absolute_difference_in_changes_between_members_as_percent_of_their_mean_size": 5.8}, "rev-vdW-DF2 against r²SCAN+rVV10": {"on_each_member's_sign": {"agree": 3, "disagree": 0}, "on_each_pair's_order": {"agree": 3, "disagree": 0}, "mean_difference": 0.0, "mean_absolute_difference_as_percent_of_the_mean_size": 1.8, "mean_absolute_difference_in_changes_between_members_as_percent_of_their_mean_size": 9.6}, "ωB97M-V against r²SCAN+rVV10": {"on_each_member's_sign": {"agree": 3, "disagree": 0}, "on_each_pair's_order": {"agree": 3, "disagree": 0}, "mean_difference": 0.0167, "mean_absolute_difference_as_percent_of_the_mean_size": 3.9, "mean_absolute_difference_in_changes_between_members_as_percent_of_their_mean_size": 21.2}, "RPBE against r²SCAN+rVV10": {"on_each_member's_sign": {"agree": 3, "disagree": 0}, "on_each_pair's_order": {"agree": 3, "disagree": 0}, "mean_difference": 0.0833, "mean_absolute_difference_as_percent_of_the_mean_size": 11.0, "mean_absolute_difference_in_changes_between_members_as_percent_of_their_mean_size": 50.0}}}, {"quantity": "the largest rise on the whole way from the reactants to the products, any desorption included, in eV", "methods_and_checks": ["Plane-wave PAW DFT on slabs in the DFT code, with no zero-point terms. A learned potential proposed the structures, r²SCAN+rVV10 converged them, and any other method is a single point on those. This sort of step missed our check against measurements. Against 4 measured apparent activation energies, of silanes with silica's OH and of water with Al–CH₃, with zero-point terms added, r²SCAN+rVV10 was off by 0.27 eV on average (31% of their mean size), and too low in 2. On the same structures the error was 0.26 eV (30%) in HSE06-D3(BJ), 0.28 eV (33%) in rev-vdW-DF2, 0.48 eV (56%) in RPBE. Of 5 differences over 0.3 eV between those cases, r²SCAN+rVV10 had the right sign in 3, and was off by 0.45 eV (55%) on average. One reference was measured in supercritical CO₂, and one is our slope through two measured rates. No barrier of a metal precursor, or on a nitride, was checked. As a rough test of energies, one molecule's ligand exchanges in r²SCAN+rVV10 released this share of a whole cycle's measured heat, which includes the film's condensation: 72% for Al₂O₃. RPBE has no dispersion term, so can put a state that dispersion binds, as it does a large adsorbed molecule, far too high. The methods' agreement is therefore also counted without it."], "members": [{"member": "0", "r²SCAN+rVV10": 1.73, "HSE06-D3(BJ)": 1.79, "rev-vdW-DF2": 1.65, "RPBE": 1.47, "ωB97M-V": 1.71}, {"member": "1", "note": "Its own record lists a doubt. Its barrier is out of a deeper well, in which a bond has already changed.", "r²SCAN+rVV10": 1.99, "HSE06-D3(BJ)": 2.06, "rev-vdW-DF2": 1.91, "RPBE": 1.51, "ωB97M-V": 1.9}, {"member": "2", "r²SCAN+rVV10": 2.1, "HSE06-D3(BJ)": 2.14, "rev-vdW-DF2": 1.99, "RPBE": 1.69, "ωB97M-V": 2.07}], "agreement": {"margin": 0.03, "all methods but RPBE": {"on_each_member's_sign": {"agree": 3, "disagree": 0}, "on_each_pair's_order": {"agree": 3, "disagree": 0}}, "all methods": {"on_each_member's_sign": {"agree": 3, "disagree": 0}, "on_each_pair's_order": {"agree": 3, "disagree": 0}}, "HSE06-D3(BJ) against r²SCAN+rVV10": {"on_each_member's_sign": {"agree": 3, "disagree": 0}, "on_each_pair's_order": {"agree": 3, "disagree": 0}, "mean_difference": 0.0567, "mean_absolute_difference_as_percent_of_the_mean_size": 2.9, "mean_absolute_difference_in_changes_between_members_as_percent_of_their_mean_size": 8.1}, "rev-vdW-DF2 against r²SCAN+rVV10": {"on_each_member's_sign": {"agree": 3, "disagree": 0}, "on_each_pair's_order": {"agree": 3, "disagree": 0}, "mean_difference": -0.09, "mean_absolute_difference_as_percent_of_the_mean_size": 4.6, "mean_absolute_difference_in_changes_between_members_as_percent_of_their_mean_size": 8.1}, "ωB97M-V against r²SCAN+rVV10": {"on_each_member's_sign": {"agree": 3, "disagree": 0}, "on_each_pair's_order": {"agree": 3, "disagree": 0}, "mean_difference": -0.0467, "mean_absolute_difference_as_percent_of_the_mean_size": 2.4, "mean_absolute_difference_in_changes_between_members_as_percent_of_their_mean_size": 18.9}, "RPBE against r²SCAN+rVV10": {"on_each_member's_sign": {"agree": 3, "disagree": 0}, "on_each_pair's_order": {"agree": 3, "disagree": 0}, "mean_difference": -0.383, "mean_absolute_difference_as_percent_of_the_mean_size": 19.8, "mean_absolute_difference_in_changes_between_members_as_percent_of_their_mean_size": 59.5}}}, {"quantity": "the saddle's energy from the gas, in eV", "methods_and_checks": ["Plane-wave PAW DFT on slabs in the DFT code, with no zero-point terms. A learned potential proposed the structures, r²SCAN+rVV10 converged them, and any other method is a single point on those. This sort of step missed our check against measurements. Against 4 measured apparent activation energies, of silanes with silica's OH and of water with Al–CH₃, with zero-point terms added, r²SCAN+rVV10 was off by 0.27 eV on average (31% of their mean size), and too low in 2. On the same structures the error was 0.26 eV (30%) in HSE06-D3(BJ), 0.28 eV (33%) in rev-vdW-DF2, 0.48 eV (56%) in RPBE. Of 5 differences over 0.3 eV between those cases, r²SCAN+rVV10 had the right sign in 3, and was off by 0.45 eV (55%) on average. One reference was measured in supercritical CO₂, and one is our slope through two measured rates. No barrier of a metal precursor, or on a nitride, was checked. As a rough test of energies, one molecule's ligand exchanges in r²SCAN+rVV10 released this share of a whole cycle's measured heat, which includes the film's condensation: 72% for Al₂O₃. RPBE has no dispersion term, so can put a state that dispersion binds, as it does a large adsorbed molecule, far too high. The methods' agreement is therefore also counted without it."], "members": [{"member": "0", "r²SCAN+rVV10": 0.84, "HSE06-D3(BJ)": 0.9, "rev-vdW-DF2": 0.88, "RPBE": 1.28, "ωB97M-V": 0.85}, {"member": "1", "note": "Its own record lists a doubt. Its barrier is out of a deeper well, in which a bond has already changed.", "r²SCAN+rVV10": 0.5, "HSE06-D3(BJ)": 0.53, "rev-vdW-DF2": 0.48, "RPBE": 0.85, "ωB97M-V": 0.67}, {"member": "2", "r²SCAN+rVV10": 0.35, "HSE06-D3(BJ)": 0.41, "rev-vdW-DF2": 0.4, "RPBE": 0.86, "ωB97M-V": 0.35}], "agreement": {"margin": 0.03, "all methods but RPBE": {"on_each_member's_sign": {"agree": 3, "disagree": 0}, "on_each_pair's_order": {"agree": 3, "disagree": 0}}, "all methods": {"on_each_member's_sign": {"agree": 3, "disagree": 0}, "on_each_pair's_order": {"agree": 2, "disagree": 0, "too_close_to_tell": 1}}, "HSE06-D3(BJ) against r²SCAN+rVV10": {"on_each_member's_sign": {"agree": 3, "disagree": 0}, "on_each_pair's_order": {"agree": 3, "disagree": 0}, "mean_difference": 0.05, "mean_absolute_difference_as_percent_of_the_mean_size": 8.9, "mean_absolute_difference_in_changes_between_members_as_percent_of_their_mean_size": 6.1}, "rev-vdW-DF2 against r²SCAN+rVV10": {"on_each_member's_sign": {"agree": 3, "disagree": 0}, "on_each_pair's_order": {"agree": 3, "disagree": 0}, "mean_difference": 0.0233, "mean_absolute_difference_as_percent_of_the_mean_size": 6.5, "mean_absolute_difference_in_changes_between_members_as_percent_of_their_mean_size": 14.3}, "ωB97M-V against r²SCAN+rVV10": {"on_each_member's_sign": {"agree": 3, "disagree": 0}, "on_each_pair's_order": {"agree": 3, "disagree": 0}, "mean_difference": 0.06, "mean_absolute_difference_as_percent_of_the_mean_size": 10.7, "mean_absolute_difference_in_changes_between_members_as_percent_of_their_mean_size": 34.7}, "RPBE against r²SCAN+rVV10": {"on_each_member's_sign": {"agree": 3, "disagree": 0}, "on_each_pair's_order": {"agree": 2, "disagree": 0, "too_close_to_tell": 1}, "mean_difference": 0.433, "mean_absolute_difference_as_percent_of_the_mean_size": 76.9, "mean_absolute_difference_in_changes_between_members_as_percent_of_their_mean_size": 32.7}}}, {"quantity": "the adsorption energy, in eV", "methods_and_checks": ["Plane-wave PAW DFT on slabs in the DFT code, with no zero-point terms. A learned potential proposed the structures, r²SCAN+rVV10 converged them, and any other method is a single point on those. This sort of step missed our check against measurements. Against 4 measured apparent activation energies, of silanes with silica's OH and of water with Al–CH₃, with zero-point terms added, r²SCAN+rVV10 was off by 0.27 eV on average (31% of their mean size), and too low in 2. On the same structures the error was 0.26 eV (30%) in HSE06-D3(BJ), 0.28 eV (33%) in rev-vdW-DF2, 0.48 eV (56%) in RPBE. Of 5 differences over 0.3 eV between those cases, r²SCAN+rVV10 had the right sign in 3, and was off by 0.45 eV (55%) on average. One reference was measured in supercritical CO₂, and one is our slope through two measured rates. No barrier of a metal precursor, or on a nitride, was checked. As a rough test of energies, one molecule's ligand exchanges in r²SCAN+rVV10 released this share of a whole cycle's measured heat, which includes the film's condensation: 72% for Al₂O₃. RPBE has no dispersion term, so can put a state that dispersion binds, as it does a large adsorbed molecule, far too high. The methods' agreement is therefore also counted without it."], "members": [{"member": "0", "r²SCAN+rVV10": -0.52, "HSE06-D3(BJ)": -0.55, "rev-vdW-DF2": -0.51, "RPBE": -0.19, "ωB97M-V": -0.49}, {"member": "1", "note": "Its own record lists a doubt. Its barrier is out of a deeper well, in which a bond has already changed.", "r²SCAN+rVV10": -0.47, "HSE06-D3(BJ)": -0.46, "rev-vdW-DF2": -0.43, "RPBE": -0.21, "ωB97M-V": -0.48}, {"member": "2", "r²SCAN+rVV10": -0.49, "HSE06-D3(BJ)": -0.49, "rev-vdW-DF2": -0.46, "RPBE": -0.18, "ωB97M-V": -0.47}], "agreement": {"margin": 0.03, "all methods but RPBE": {"on_each_member's_sign": {"agree": 3, "disagree": 0}, "on_each_pair's_order": {"agree": 0, "disagree": 0, "too_close_to_tell": 3}}, "all methods": {"on_each_member's_sign": {"agree": 3, "disagree": 0}, "on_each_pair's_order": {"agree": 0, "disagree": 0, "too_close_to_tell": 3}}, "HSE06-D3(BJ) against r²SCAN+rVV10": {"on_each_member's_sign": {"agree": 3, "disagree": 0}, "on_each_pair's_order": {"agree": 1, "disagree": 0, "too_close_to_tell": 2}, "mean_difference": -0.00667, "mean_absolute_difference_as_percent_of_the_mean_size": 2.7, "mean_absolute_difference_in_changes_between_members_as_percent_of_their_mean_size": 80.0}, "rev-vdW-DF2 against r²SCAN+rVV10": {"on_each_member's_sign": {"agree": 3, "disagree": 0}, "on_each_pair's_order": {"agree": 1, "disagree": 0, "too_close_to_tell": 2}, "mean_difference": 0.0267, "mean_absolute_difference_as_percent_of_the_mean_size": 5.4, "mean_absolute_difference_in_changes_between_members_as_percent_of_their_mean_size": 60.0}, "ωB97M-V against r²SCAN+rVV10": {"on_each_member's_sign": {"agree": 3, "disagree": 0}, "on_each_pair's_order": {"agree": 0, "disagree": 0, "too_close_to_tell": 3}, "mean_difference": 0.0133, "mean_absolute_difference_as_percent_of_the_mean_size": 4.1, "mean_absolute_difference_in_changes_between_members_as_percent_of_their_mean_size": 80.0}, "RPBE against r²SCAN+rVV10": {"on_each_member's_sign": {"agree": 3, "disagree": 0}, "on_each_pair's_order": {"agree": 0, "disagree": 0, "too_close_to_tell": 3}, "mean_difference": 0.3, "mean_absolute_difference_as_percent_of_the_mean_size": 60.8, "mean_absolute_difference_in_changes_between_members_as_percent_of_their_mean_size": 140.0}}}, {"quantity": "the reaction energy, in eV", "methods_and_checks": ["Plane-wave PAW DFT on slabs in the DFT code, with no zero-point terms. A learned potential proposed the structures, r²SCAN+rVV10 converged them, and any other method is a single point on those. This sort of step missed our check against measurements. Against 4 measured apparent activation energies, of silanes with silica's OH and of water with Al–CH₃, with zero-point terms added, r²SCAN+rVV10 was off by 0.27 eV on average (31% of their mean size), and too low in 2. On the same structures the error was 0.26 eV (30%) in HSE06-D3(BJ), 0.28 eV (33%) in rev-vdW-DF2, 0.48 eV (56%) in RPBE. Of 5 differences over 0.3 eV between those cases, r²SCAN+rVV10 had the right sign in 3, and was off by 0.45 eV (55%) on average. One reference was measured in supercritical CO₂, and one is our slope through two measured rates. No barrier of a metal precursor, or on a nitride, was checked. As a rough test of energies, one molecule's ligand exchanges in r²SCAN+rVV10 released this share of a whole cycle's measured heat, which includes the film's condensation: 72% for Al₂O₃. RPBE has no dispersion term, so can put a state that dispersion binds, as it does a large adsorbed molecule, far too high. The methods' agreement is therefore also counted without it."], "members": [{"member": "0", "r²SCAN+rVV10": 1.21, "HSE06-D3(BJ)": 1.24, "rev-vdW-DF2": 1.14, "RPBE": 1.19, "ωB97M-V": 1.22}, {"member": "1", "note": "Its own record lists a doubt. Its barrier is out of a deeper well, in which a bond has already changed.", "r²SCAN+rVV10": 1.32, "HSE06-D3(BJ)": 1.37, "rev-vdW-DF2": 1.26, "RPBE": 1.26, "ωB97M-V": 1.32}, {"member": "2", "r²SCAN+rVV10": 1.6, "HSE06-D3(BJ)": 1.63, "rev-vdW-DF2": 1.52, "RPBE": 1.5, "ωB97M-V": 1.61}], "agreement": {"margin": 0.03, "all methods but RPBE": {"on_each_member's_sign": {"agree": 3, "disagree": 0}, "on_each_pair's_order": {"agree": 3, "disagree": 0}}, "all methods": {"on_each_member's_sign": {"agree": 3, "disagree": 0}, "on_each_pair's_order": {"agree": 3, "disagree": 0}}, "HSE06-D3(BJ) against r²SCAN+rVV10": {"on_each_member's_sign": {"agree": 3, "disagree": 0}, "on_each_pair's_order": {"agree": 3, "disagree": 0}, "mean_difference": 0.0367, "mean_absolute_difference_as_percent_of_the_mean_size": 2.7, "mean_absolute_difference_in_changes_between_members_as_percent_of_their_mean_size": 5.1}, "rev-vdW-DF2 against r²SCAN+rVV10": {"on_each_member's_sign": {"agree": 3, "disagree": 0}, "on_each_pair's_order": {"agree": 3, "disagree": 0}, "mean_difference": -0.07, "mean_absolute_difference_as_percent_of_the_mean_size": 5.1, "mean_absolute_difference_in_changes_between_members_as_percent_of_their_mean_size": 5.1}, "ωB97M-V against r²SCAN+rVV10": {"on_each_member's_sign": {"agree": 3, "disagree": 0}, "on_each_pair's_order": {"agree": 3, "disagree": 0}, "mean_difference": 0.00667, "mean_absolute_difference_as_percent_of_the_mean_size": 0.5, "mean_absolute_difference_in_changes_between_members_as_percent_of_their_mean_size": 2.6}, "RPBE against r²SCAN+rVV10": {"on_each_member's_sign": {"agree": 3, "disagree": 0}, "on_each_pair's_order": {"agree": 3, "disagree": 0}, "mean_difference": -0.06, "mean_absolute_difference_as_percent_of_the_mean_size": 4.4, "mean_absolute_difference_in_changes_between_members_as_percent_of_their_mean_size": 20.5}}}]}